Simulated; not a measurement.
{"formula": "PbZrO3", "space_group": "P4mm", "property": "piezoelectric response", "method": {"name": "r²SCAN, from the Berry phases and stresses of strained cells, the Born charges and the vibrations at Γ, at 0 K", "program": "dft", "known_error": "In our tests of r²SCAN on three crystals like wurtzite, d₃₃ was 2 to 20% from the measured one, and a soft crystal's coefficients, or those whose electrons' and atoms' parts largely cancel, can be much further off."}, "notes": ["The values leave out spin–orbit coupling.", "The remaining notes are on the crystal's structure and ground state.", "The gap in r²SCAN is typically 20 to 30% too narrow, by our tests.", "With spin–orbit coupling a gap in r²SCAN is usually too narrow, so it needn't be nearer the real one than the gap without."], "caution": "The crystal's structure or ground state is in some doubt; see the notes after the results.", "structure": {"cell": {"a": 4.134, "c": 4.281}, "sites": [["Pb", "1a", 0, 0, 0], ["Zr", "1b", 0.5, 0.5, 0.4279], ["O", "1b", 0.5, 0.5, 0.8878], ["O", "2c", 0.5, 0, 0.3483]], "relaxed_in": "r²SCAN", "starting_structure": "a calculated one from the Open Quantum Materials Database"}, "values": {"largest_longitudinal_e_C_per_m2": null, "largest_longitudinal_d_pC_per_N": null, "largest_shear_d_pC_per_N": null, "size_of_hydrostatic_d_pC_per_N": null, "largest_longitudinal_g_mV_m_per_N": null, "largest_thickness_coupling_k2_percent": null, "largest_shear_thickness_coupling_k2_percent": null, "largest_clamped_film_e31f_C_per_m2": null, "largest_harvesting_figure_GPa": null, "e_C_per_m2": null, "d_pC_per_N": null}, "ground_state": {"method": "r²SCAN", "program": "dft", "energy_above_hull_meV_per_atom": 48, "magnetic_order": "none"}, "notes_on_the_results": {"notes": ["No reliable coefficients were found. A vibration at Γ is imaginary, at 63i cm⁻¹, so in r²SCAN the crystal would distort, unless zero-point motion or heat holds it. The response to a strain is given only at a minimum. That vibration's kinetic energy is 51% O, 34% Pb and 14% Zr. Moving the atoms along the vibration at 63i cm⁻¹ would lower the space group to Cm or Pm, or further, depending on how its components are combined.", "The remaining notes are on the crystal's structure and ground state.", "Another structure of this formula, a measured one (COD 2003071) in space group Pbam, lies 14 meV per atom below the crystal."]}, "run_times": {"this_property": ["r²SCAN DFPT Γ-point phonons, permittivity and Born charges with their ground state (5 atoms, 128 k-points, further k-points of its own for the field's response): 22 s on 4 vCPUs (AMD EPYC)."]}}